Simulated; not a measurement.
{"formula": "CaLa2RuC4", "space_group": "C2/m", "property": "relaxed structure and formation energy", "method": {"name": "r²SCAN", "program": "dft", "known_error": "On alloys and other crystals with few anions or none in our tests, it missed measured formation enthalpies by 0.05 eV per atom and volumes by 1.5% on average. Its competing phases and elements may have used any of our builds. Put on one zero, their energies agreed within 0.13 meV per atom in nine of ten, but about one magnetic run in fifty ended in another state."}, "notes": ["A learned potential took the relaxation's first steps, and DFT finished it. No distortion of lower symmetry was looked for, except any that an order of spins or orbitals brings, so the crystal may be unstable against one.", "The hull is built from a list of measured and predicted phases of these elements, in the same method. Most of those were relaxed by a learned potential and then loosely by DFT, which in a few left the potential's cell as it was.", "In our tests the cohesive energies of 22 transition metals missed by 0.4 eV per atom on average, and a compound carries its elements' errors in proportion.", "The states at the Fermi level are averaged over about 0.1 eV.", "A label such as C1 counts that element's sites, in the structure's order.", "Our list of phases has no other structure of this formula, so none was compared."], "values": {"formation_energy_eV_per_atom": -0.265, "energy_above_hull_meV_per_atom": 76, "cohesive_energy_eV_per_atom": 6.1, "band_gap_eV": 0.0, "states_at_fermi_level_per_eV_per_atom": 0.38, "unenhanced_sommerfeld_coefficient_mJ_per_K2_per_mol_of_atoms": 0.9, "density_g_per_cm3": 5.72, "volume_Å3_per_atom": 16.94, "magnetic_order": "none", "dimensions_of_bonding": 3, "is_polar": false, "nearest_neighbours_Å": {"C–C": 1.32, "Ru–C": 1.99, "La–C": 2.59, "Ca–C": 2.73}, "neighbours": {"Ca": "4 C at 2.73 Å, 4 Ru at 2.88 Å and 2 La at 3.27 Å", "La": "7 C at 2.59 to 2.90 Å, 1 Ca at 3.27 Å, 2 Ru at 3.44 Å and 6 La (2 at 3.68, 2 at 3.86 and 2 at 3.94 Å) [2 more C at 3.50 Å]", "Ru": "2 C at 1.99 Å (180° apart), 4 Ca at 2.88 Å and 4 La at 3.44 Å", "C1": "1 C at 1.32 Å and 5 La (1 at 2.59, 2 at 2.85 and 2 at 2.90 Å)", "C2": "1 C at 1.32 Å, 1 Ru at 1.99 Å (C–C–Ru 169°), 2 Ca at 2.73 Å and 2 La at 2.76 Å"}, "shortest_distances_of_other_pairs_Å": {"Ca–Ca": 3.68, "Ru–Ru": 3.68}, "lowest_mixture_of_other_formulas": [{"formula": "La7Ru4C9", "space_group": "C2/m", "share_of_atoms": 0.496, "formation_energy_eV_per_atom": -0.371, "structure_is_by_analogy": true}, {"formula": "Ca2C3", "space_group": "C2/m", "share_of_atoms": 0.312, "formation_energy_eV_per_atom": -0.28, "structure_is_from": "our own calculations"}, {"formula": "La11Ru3C18", "space_group": "R-3", "share_of_atoms": 0.159, "formation_energy_eV_per_atom": -0.375, "structure_is_by_analogy": true}, {"formula": "La2Ru", "space_group": "Pnma", "share_of_atoms": 0.033, "formation_energy_eV_per_atom": -0.319, "structure_is_from": "OQMD"}], "energy_above_that_mixture_meV_per_atom": 76}, "structure": {"cell": {"a": 16.809, "b": 3.681, "c": 4.418, "beta": 97.4}, "sites": [["Ca", "2a", 0, 0, 0], ["La", "4i", 0.1709, 0, 0.719], ["Ru", "2d", 0, 0.5, 0.5], ["C", "4i", 0.3263, 0, 0.7715], ["C", "4i", 0.3999, 0, 0.6959]], "relaxed_in": "r²SCAN", "before_relaxation": {"source": "a calculated one from the Open Quantum Materials Database", "space_group": "C2/m", "cell": {"a": 16.96, "b": 3.711, "c": 4.358, "beta": 97.32}, "sites": [["Ca", "2a", 0, 0, 0], ["La", "4i", 0.1721, 0, 0.7229], ["Ru", "2d", 0, 0.5, 0.5], ["C", "4i", 0.3249, 0, 0.765], ["C", "4i", 0.3988, 0, 0.6939]]}}, "notes_on_the_results": {"notes": ["Through its 4 C, Ca shares edges with 2 Ca and 2 La, and corners with 4 La. Through its 7 C, La shares faces with 2 La, edges with 1 Ca and 6 La, and corners with 2 Ca and 4 La. That count leaves out Ru.", "The formation energy is relative to fcc Ca, double hcp La, hcp Ru and graphite.", "No lower state came from starting with parallel or opposed spins."]}, "run_times": {"relaxation_and_ground_state": ["The learned potential PET-MAD, first guess at the structure, which DFT may not use (8 atoms): 14 s on 4 vCPUs (AMD EPYC).", "r²SCAN single point, 8 runs (8 atoms): from 10 s (280 k-points, light settings) to 24 s (256 k-points, spin-polarised, light settings) on 4 vCPUs (AMD EPYC), summing to 2.2 min.", "r²SCAN single point, 5 runs: from 10 s (16 atoms, 140 k-points, spin-polarised, light settings) to 14 s (16 atoms, 144 k-points, spin-polarised, light settings) on 16 vCPUs (AMD EPYC), summing to 60 s.", "r²SCAN relaxation (8 atoms, 320 k-points, 6 steps): 17 s on 16 vCPUs (AMD EPYC).", "r²SCAN single point with band energies (8 atoms, 336 k-points, bands at 467 k-points): 10 s on 16 vCPUs (AMD EPYC).", "Together these used 33 vCPU-minutes."]}}